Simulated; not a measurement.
{"formula": "AgAsO3", "space_group": "C2/m", "property": "band gap", "method": {"name": "HSE06, without phonons or spin–orbit coupling, but for the values that name the coupling", "program": "dft", "known_error": "In our tests on 80 compounds of Cu or Ag, HSE06 missed the measured gap by 0.35 eV on average, and was usually too narrow."}, "caution": "The crystal's structure or ground state is in some doubt; see the notes after the results.", "structure": {"cell": {"a": 4.998, "b": 8.443, "c": 6.243, "beta": 112.3}, "sites": [["Ag", "4i", 0.2101, 0, 0.4165], ["As", "4g", 0, 0.3299, 0], ["O", "4i", 0.3041, 0, 0.8196], ["O", "8j", 0.2218, 0.3085, 0.8219]], "relaxed_in": "r²SCAN", "starting_structure": "a calculated one from the Open Quantum Materials Database"}, "values": {"band_gap_eV": 1.99, "gap_type": "direct", "valence_top_at": "Γ", "conduction_bottom_at": "Γ", "least_direct_gap_eV": 1.99, "band_gap_with_spin_orbit_eV": 1.96}, "ground_state": {"method": "r²SCAN", "program": "dft", "energy_above_hull_meV_per_atom": 7, "band_gap_eV": 0.87, "magnetic_order": "none"}, "notes_on_the_results": {"notes": ["The gap with spin–orbit coupling is HSE06's, less the 0.03 eV that the coupling takes from the gap in r²SCAN on this structure.", "The remaining notes are on the crystal's structure and ground state.", "The crystal lies 7 meV per atom above another structure of this formula, one from the Materials Project in space group R-3."]}, "run_times": {"this_property": ["HSE06 single point with band energies (10 atoms, 135 k-points, bands at 5 k-points): 27 s on 16 vCPUs (AMD EPYC).", "r²SCAN+SOC single point with band energies (10 atoms, 135 k-points, with a search for the band edges over many further k-points): 14 s on 16 vCPUs (AMD EPYC).", "Together these used 11 vCPU-minutes.", "Of these, the runs added for a study of the band edges with spin–orbit coupling (methods run: r²SCAN+SOC) used 3.7 vCPU-minutes.", "A calculation may also rest on runs that weren't added for it."]}}